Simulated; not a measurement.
{"material": "amorphous SiO₂/largely crystalline HfO₂ with an oxide layer of Po", "family": "dipole layers between amorphous silica and largely crystalline hafnia", "design": {"dopant": "Po", "codopant": null, "share": 50}, "added_cations_1e14_per_cm2": {"Po": 7.26}, "method": "Learned potentials made this structure. NEP89 quenched the two films, and PET-MAD relaxed them, and then, with every mass set to 25 u, melted the middle of the stack at 5000 K, held it at 3200 K for 4.5 ps, cooled it to 1400 K in 9 ps and then to 100 K, and relaxed it. r²SCAN at 500 eV (PAW, Γ point, dipole correction) then relaxed it for up to 12 steps, towards 0.12 eV/Å. Atoms tagged 0 stayed where the potentials put them, and those tagged 2 moved as one body. The undoped stacks' and crystalline oxides' values were calculated beforehand in the DFT code, with the same PAW files. A threshold shift is the vacuum step of a blank, which is the same stack with a layer of HfO₂, less this stack's.", "check_against_measurements": "This method missed its check: for six elements, differences between mean shifts were 0.32 V off, where 0.25 was allowed and predicting no change gives 0.44. That supports a large change's direction, and not its size. The other quantities are unchecked. No measured shift was compared for Po.", "limits": "There is no silicon channel, gate metal or fixed charge, and the layer was put at the interface by hand. The potentials have no explicit long-range electrostatics. PET-MAD's energies favour large dipoles more than r²SCAN's do, so it probably exaggerates differences between layers. The slab's free faces can set its gap. The melt's height is fixed by an assumed volume for each oxide, which the added thickness mostly repeats.", "note": "This is one small glass. Its step scatters from glass to glass by 0.6 to 1.2 V, depending on the layer, so only the mean of many is a prediction. A state's shares are as the DFT code divides it among the atoms, and another division would give other shares.", "zero_of_the_shifts": "The blank only adds HfO₂ to HfO₂, which should shift nothing, yet its vacuum step lies 0.26 ± 0.05 V from that of the stack with no layer, for an unknown cause. So the zero of these shifts is unsure by about that much, and those from the blank were mostly more negative than the measured ones.", "threshold_shift_of_all_cells_V": {"mean": -0.785, "standard_error": 0.059, "cells": 126, "mean_from_the_stack_with_no_layer": -0.517}, "r2SCAN": {"vacuum_step_hafnia_less_silica_eV": -0.846, "slab_gap_eV": 2.217, "highest_filled_state_shares": {"O": 0.94, "Si": 0.0, "Hf": 0.06, "Po": 0.0}, "lowest_empty_state_shares": {"O": 0.46, "Si": 0.03, "Hf": 0.01, "Po": 0.5}, "threshold_shift_V": -0.829, "largest_force_left_eV_per_angstrom": 0.636, "dopants": {"Po": {"effective_coordination_number": 3.75, "oxygen_bond_angstrom": 2.094, "share_of_its_oxygens_on_Si": 0.39, "share_of_its_oxygens_on_Hf": 0.61}}, "Si_O_Si_bridges": 40, "oxygens_on_one_Si": 16, "O_O_bonds": 0}, "structure_from_the_learned_potentials": {"cell_angstrom": [10.5, 10.5, 30.0], "elements": "O O O Si O O O Si Si Si O O O O Si O O O O O O O O O O Si Si O O O Si Si O Si O O Si O O O Si Si Si O Si O O Si O O O O O O O O Si O Si O O Si Si O Si O Si Si O Si O O O Hf O O Hf O O Hf O O O Hf O O Hf Hf Hf O O Hf Hf O O O Hf Hf O O O O O O O Hf O Hf Hf Hf O O O O O O O Hf O O Hf O O Hf O Hf O O O Hf Hf O Hf O O O O O O O O Hf Hf O O Po O O Po Po O Po O O O O Po Po O O Po O O Po O O O O", "tags": "100111011010110110000010100110101110001000001010011100100010110000110111221221111112122221112211212222122111121212221111221121111111212112222121111111111111111111111111", "positions_angstrom": [[4.568, 0.871, 14.086], [8.244, 7.063, 5.275], [1.873, 1.411, 7.094], [1.24, 5.527, 13.643], [1.517, 4.64, 12.307], [2.225, 6.014, 10.211], [1.326, 9.439, 7.363], [7.038, 6.322, 10.904], [10.184, 2.825, 9.72], [7.905, 9.722, 8.57], [6.808, 6.005, 16.692], [9.821, 8.393, 6.553], [10.122, 4.794, 18.585], [6.728, 2.121, 14.829], [4.308, 3.884, 6.483], [8.406, 6.531, 11.701], [5.802, 3.075, 10.228], [9.495, 9.501, 8.9], [7.973, 9.884, 5.359], [5.726, 4.216, 5.76], [7.394, 2.097, 5.627], [3.8, 10.243, 7.588], [5.383, 10.061, 11.893], [7.485, 3.846, 7.676], [7.34, 5.917, 9.368], [7.238, 3.66, 6.063], [0.405, 1.994, 6.843], [1.149, 3.494, 9.943], [6.018, 5.26, 11.613], [1.698, 5.361, 7.83], [5.168, 2.354, 14.354], [2.68, 9.256, 8.211], [3.535, 3.92, 10.664], [2.086, 9.396, 11.304], [1.904, 3.058, 17.113], [7.784, 0.582, 7.689], [1.443, 4.853, 6.299], [3.001, 4.612, 5.789], [7.562, 3.131, 12.137], [8.394, 4.509, 5.285], [8.338, 4.94, 8.534], [3.43, 1.327, 7.484], [1.965, 6.646, 8.769], [0.536, 7.417, 8.826], [6.643, 9.255, 11.286], [4.382, 4.26, 8.087], [9.194, 4.116, 9.627], [0.031, 8.687, 7.956], [7.431, 8.528, 7.532], [2.52, 9.624, 9.77], [2.845, 0.045, 12.227], [8.844, 1.098, 13.613], [0.649, 3.451, 6.206], [0.347, 5.81, 5.496], [6.972, 9.874, 9.841], [4.195, 2.248, 6.396], [9.213, 5.822, 5.811], [9.158, 5.789, 7.438], [6.092, 3.621, 11.745], [9.852, 1.128, 5.963], [6.214, 9.162, 16.224], [2.048, 4.511, 10.784], [8.248, 0.815, 6.135], [3.086, 7.684, 8.15], [8.273, 8.459, 6.116], [10.147, 2.132, 8.239], [4.242, 10.25, 13.02], [4.406, 3.308, 9.437], [3.798, 1.894, 8.956], [6.738, 6.178, 15.08], [2.492, 7.976, 11.911], [6.126, 7.701, 11.03], [9.33, 1.055, 22.45], [5.406, 9.892, 23.15], [1.422, 5.793, 17.151], [4.132, 2.749, 24.348], [5.605, 6.212, 22.838], [2.739, 1.772, 19.135], [9.572, 7.958, 21.998], [3.972, 4.216, 20.195], [3.791, 9.787, 20.268], [7.415, 6.764, 21.826], [2.102, 4.444, 19.62], [3.026, 7.775, 24.094], [9.156, 9.915, 20.611], [1.238, 4.425, 22.655], [5.499, 2.679, 22.808], [7.96, 1.012, 23.986], [0.568, 6.421, 22.638], [1.588, 0.378, 15.32], [4.06, 10.486, 17.294], [7.637, 10.281, 16.883], [2.786, 4.428, 23.957], [3.586, 9.73, 24.543], [9.071, 3.895, 22.135], [6.287, 9.123, 21.216], [0.167, 2.623, 22.914], [10.269, 9.761, 18.884], [6.205, 8.161, 23.639], [7.054, 6.0, 24.335], [3.992, 4.332, 22.312], [6.52, 4.398, 22.431], [10.238, 9.396, 13.805], [8.92, 9.533, 23.948], [1.331, 8.37, 23.185], [9.004, 7.806, 13.102], [10.356, 5.801, 20.813], [2.6, 0.724, 20.795], [0.714, 2.927, 19.149], [8.181, 7.634, 23.509], [1.051, 2.3, 21.003], [9.328, 2.682, 24.467], [4.432, 4.628, 18.141], [1.655, 2.758, 24.52], [1.756, 6.184, 24.399], [1.31, 0.766, 22.979], [10.349, 7.81, 18.823], [7.863, 8.351, 20.43], [2.87, 7.414, 18.622], [4.993, 5.978, 20.458], [10.417, 9.862, 22.386], [4.059, 7.802, 22.436], [9.14, 2.815, 19.727], [8.743, 4.826, 20.296], [6.343, 0.069, 24.725], [6.158, 5.86, 18.529], [7.004, 4.771, 14.371], [7.847, 6.485, 19.366], [7.091, 1.497, 17.724], [3.851, 7.844, 20.301], [2.282, 0.955, 17.252], [9.904, 1.809, 10.936], [8.092, 4.326, 23.833], [6.934, 4.044, 19.326], [6.623, 0.951, 22.421], [1.094, 9.963, 20.559], [8.014, 9.42, 18.547], [6.853, 2.765, 24.316], [9.484, 6.058, 23.845], [4.009, 0.953, 22.472], [4.211, 6.04, 24.357], [1.18, 6.392, 19.256], [2.885, 1.148, 24.118], [4.116, 8.863, 13.901], [7.854, 7.264, 14.582], [7.173, 1.995, 19.678], [9.573, 9.773, 16.551], [9.318, 3.385, 16.291], [8.345, 3.143, 14.06], [0.758, 9.076, 15.636], [4.211, 2.914, 15.526], [0.126, 0.815, 12.709], [0.491, 9.72, 11.391], [2.132, 6.901, 21.006], [0.912, 4.529, 14.886], [0.085, 6.615, 13.558], [4.133, 7.034, 12.952], [4.379, 8.549, 16.904], [5.091, 2.6, 20.638], [5.199, 6.637, 14.787], [3.111, 4.52, 16.413], [7.908, 9.238, 12.241], [5.063, 3.162, 12.932], [9.983, 5.231, 16.477], [5.39, 7.807, 18.582], [0.361, 1.189, 18.209], [1.534, 9.577, 17.593], [2.663, 6.218, 14.119]]}, "structure_after_r2SCAN": {"cell_angstrom": [10.5, 10.5, 30.0], "elements": "O O O Si O O O Si Si Si O O O O Si O O O O O O O O O O Si Si O O O Si Si O Si O O Si O O O Si Si Si O Si O O Si O O O O O O O O Si O Si O O Si Si O Si O Si Si O Si O O O Hf O O Hf O O Hf O O O Hf O O Hf Hf Hf O O Hf Hf O O O Hf Hf O O O O O O O Hf O Hf Hf Hf O O O O O O O Hf O O Hf O O Hf O Hf O O O Hf Hf O Hf O O O O O O O O Hf Hf O O Po O O Po Po O Po O O O O Po Po O O Po O O Po O O O O", "tags": "100111011010110110000010100110101110001000001010011100100010110000110111221221111112122221112211212222122111121212221111221121111111212112222121111111111111111111111111", "positions_angstrom": [[4.8, 1.056, 13.939], [8.244, 7.063, 5.275], [1.873, 1.411, 7.094], [1.51, 5.703, 13.539], [1.575, 4.623, 12.322], [2.176, 6.01, 10.218], [1.326, 9.439, 7.363], [7.266, 6.424, 10.914], [10.156, 2.799, 9.73], [7.905, 9.722, 8.57], [7.354, 6.536, 16.507], [9.821, 8.393, 6.553], [10.809, 5.285, 18.393], [6.834, 2.528, 14.861], [4.308, 3.884, 6.483], [8.671, 6.711, 11.623], [5.822, 3.141, 10.256], [9.495, 9.501, 8.9], [7.973, 9.884, 5.359], [5.726, 4.216, 5.76], [7.394, 2.097, 5.627], [3.8, 10.243, 7.588], [5.45, 9.962, 11.984], [7.485, 3.846, 7.676], [7.431, 5.99, 9.368], [7.238, 3.66, 6.063], [0.405, 1.994, 6.843], [1.122, 3.458, 10.001], [6.196, 5.384, 11.583], [1.698, 5.361, 7.83], [5.284, 2.55, 14.339], [2.68, 9.256, 8.211], [3.537, 3.929, 10.642], [2.162, 9.446, 11.283], [2.338, 3.664, 17.012], [7.784, 0.582, 7.689], [1.443, 4.853, 6.299], [3.001, 4.612, 5.789], [7.635, 3.234, 12.177], [8.394, 4.509, 5.285], [8.338, 4.94, 8.534], [3.43, 1.327, 7.484], [1.965, 6.646, 8.769], [0.536, 7.417, 8.826], [6.799, 9.364, 11.319], [4.382, 4.26, 8.087], [9.181, 4.103, 9.629], [0.031, 8.687, 7.956], [7.431, 8.528, 7.532], [2.423, 9.734, 9.724], [2.914, 0.176, 12.133], [9.232, 1.552, 13.992], [0.649, 3.451, 6.206], [0.347, 5.81, 5.496], [6.975, 9.951, 9.836], [4.195, 2.248, 6.396], [9.213, 5.822, 5.811], [9.158, 5.789, 7.438], [6.185, 3.749, 11.739], [9.852, 1.128, 5.963], [6.898, 9.649, 16.033], [2.047, 4.499, 10.781], [8.248, 0.815, 6.135], [3.086, 7.684, 8.15], [8.273, 8.459, 6.116], [10.147, 2.132, 8.239], [4.273, 10.402, 13.008], [4.423, 3.31, 9.439], [3.798, 1.894, 8.956], [7.178, 6.674, 14.909], [2.879, 8.072, 11.71], [6.368, 7.791, 11.093], [10.129, 1.546, 22.258], [6.206, 10.383, 22.959], [2.066, 6.388, 16.865], [4.932, 3.24, 24.157], [6.405, 6.703, 22.647], [3.502, 2.272, 18.845], [10.358, 8.467, 21.797], [4.671, 4.704, 20.049], [4.591, 10.264, 20.073], [8.279, 7.149, 21.592], [2.828, 4.952, 19.355], [3.825, 8.266, 23.903], [9.962, 10.43, 20.395], [2.037, 4.916, 22.464], [6.299, 3.17, 22.616], [8.759, 1.503, 23.795], [1.368, 6.912, 22.446], [2.06, 0.893, 15.04], [4.831, 11.104, 17.048], [8.355, 10.74, 16.715], [3.585, 4.919, 23.766], [4.386, 10.221, 24.352], [9.877, 4.394, 21.974], [7.143, 9.575, 21.079], [0.967, 3.114, 22.724], [11.094, 10.309, 18.724], [7.004, 8.652, 23.448], [7.854, 6.491, 24.144], [4.791, 4.823, 22.121], [7.319, 4.889, 22.24], [10.418, 9.731, 13.96], [9.719, 10.024, 23.757], [2.131, 8.861, 22.994], [9.524, 8.145, 12.801], [11.086, 6.285, 20.608], [3.456, 1.262, 20.549], [1.388, 3.429, 18.996], [8.98, 8.125, 23.318], [1.901, 2.811, 20.816], [10.128, 3.173, 24.276], [5.126, 5.122, 17.988], [2.454, 3.249, 24.329], [2.555, 6.674, 24.208], [2.109, 1.257, 22.788], [11.111, 8.344, 18.607], [8.687, 8.84, 20.229], [3.602, 7.872, 18.435], [5.733, 6.467, 20.279], [11.216, 10.353, 22.195], [4.859, 8.293, 22.245], [9.835, 3.343, 19.616], [9.394, 5.403, 20.238], [7.143, 0.56, 24.534], [6.852, 6.399, 18.384], [7.064, 5.218, 14.208], [8.591, 7.009, 19.1], [7.885, 1.996, 17.522], [4.59, 8.319, 20.124], [3.038, 1.603, 16.922], [9.854, 1.768, 10.941], [8.891, 4.817, 23.642], [7.644, 4.575, 19.162], [7.422, 1.442, 22.23], [1.921, 10.512, 20.354], [8.626, 9.919, 18.405], [7.653, 3.256, 24.125], [10.284, 6.549, 23.654], [4.809, 1.444, 22.281], [5.01, 6.531, 24.166], [1.902, 6.892, 19.051], [3.684, 1.639, 23.927], [3.954, 9.092, 13.963], [8.47, 7.496, 14.351], [7.919, 2.542, 19.463], [10.33, 10.274, 16.591], [9.231, 4.215, 16.226], [8.408, 3.593, 14.104], [1.383, 9.577, 15.553], [4.263, 2.97, 15.534], [0.233, 1.011, 12.757], [0.56, 9.556, 11.58], [2.864, 7.378, 20.821], [0.938, 4.876, 14.806], [0.623, 6.992, 13.265], [4.433, 7.311, 12.93], [5.09, 9.151, 16.798], [5.792, 3.071, 20.418], [5.691, 7.343, 14.679], [3.65, 5.053, 16.421], [8.129, 9.498, 12.176], [5.132, 3.418, 12.959], [10.363, 5.804, 16.408], [6.097, 8.347, 18.436], [1.093, 1.714, 18.016], [2.403, 10.136, 17.332], [3.065, 6.142, 13.953]]}, "run_times": ["melt and quench of 2 cells with the learned potential PET-MAD, 64 runs (168 atoms): 2,073 to 5,626 s each on 4 vCPUs (AMD EPYC, Intel Xeon).", "r²SCAN relaxation, 128 runs (168 atoms): 518 to 2,267 s each on 16 vCPUs (AMD EPYC, Intel Xeon).", "HSE06 single point, 4 runs (168 atoms): 678 to 897 s each on 16 vCPUs (AMD EPYC)."]}